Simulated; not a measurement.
{"formula": "SrMn2As2", "space_group": "P-3m1", "property": "relaxed structure and ground state", "method": {"name": "PBE+U (U = 3.9 eV on Mn)", "program": "dft", "in_general": "The crystal is relaxed with density functional theory in a plane-wave PAW code, using PBE+U, with spin. That is PBE, a GGA functional, with Dudarev's U of 2.4 eV on V, 2.8 eV on Cr, 3.9 eV on Mn, 3.5 eV on Fe, 3.32 eV on Co, 6.2 eV on Ni, 4.38 eV on Mo and 6.2 eV on W. DFT starts from a learned potential's guess (PET-MAD or PET-OMat) where that lies near the starting structure, and from the starting structure too where the guess goes far. A few collinear magnetic orders are tried wherever a moment survives, and the relaxation keeps the starting symmetry unless such an order, or an order of the orbitals, lowers it. All this is at 0 K, for perfectly ordered crystals, without zero-point energy, spin–orbit coupling or long-range dispersion forces. Each U acts on the metal's d orbitals, made orthogonal to its neighbours' orbitals. The values are those that Wang et al. use (2021, Sci. Rep. 11, 15496), but we refitted V's, Cr's and Fe's to measured enthalpies, since theirs act on other orbitals and are too strong on these. With a U the d electrons can settle in several states. So where a magnetic ion's electrons have a choice of orbitals, or a magnet has little or no gap, the DFT code searches for the lowest state within the cell. Where its orbitals have less symmetry than the crystal, the atoms are free to follow.", "caveats": ["The U was chosen for oxides and halides, and favours moments. In our tests of r²SCAN+U the alloy FeAl, which has no magnetic order, got 2.7 μB on Fe."]}, "notes": ["The U was chosen for oxides and halides, and favours moments. In our tests of r²SCAN+U the alloy FeAl, which has no magnetic order, got 2.7 μB on Fe."], "structure": {"cell": {"a": 4.4, "c": 7.372}, "sites": [["Sr", "1a", 0, 0, 0], ["Mn", "2d", "1/3", "2/3", 0.377], ["As", "2d", "1/3", "2/3", 0.7367]], "relaxed_in": "PBE+U (U = 3.9 eV on Mn)", "starting_structure": "a calculated one from the Materials Project", "before_relaxation": {"space_group": "P-3m1", "cell": {"a": 4.076, "c": 7.351}, "sites": [["Sr", "1a", 0, 0, 0], ["Mn", "2d", "1/3", "2/3", 0.3877], ["As", "2d", "1/3", "2/3", 0.718]]}}, "values": {"volume_Å3_per_atom": 24.71, "density_g_per_cm3": 4.67, "band_gap_eV": 0.89, "least_direct_gap_eV": 1.03, "magnetic_order": "antiferromagnetic", "net_spin_moment_μB_per_formula_unit": 0.0, "largest_atomic_spin_moment_μB": 4.4}, "notes_on_the_results": {"notes": ["Relaxed SrMn₂As₂: space group P-3m1, 5 atoms in the primitive cell, 24.71 Å³ per atom, 4.67 g/cm³", "Neighbours: Sr has 6 As at 3.20 Å [SrAs₆ octahedron, angles 87 to 93°]. Mn has 4 As (1 at 2.65 and 3 at 2.67 Å) and 3 Mn at 3.12 Å [MnAs₄ tetrahedron]. As has 4 Mn (1 at 2.65 and 3 at 2.67 Å) and 3 Sr at 3.20 Å. The shortest Sr–Mn distance is 3.76 Å.", "Formation energy: not given, since in PBE+U it is measured from an energy of Mn fitted to oxides and halides, which may not hold here. In our tests in r²SCAN+U such fitted energies put FeS₂, MoS₂, VN, WC and NiAl 0.3 to 0.6 eV per atom above their measured enthalpies.", "Energy above competing phases: not given, for the same reason.", "Magnetism: antiferromagnetic, with no net moment. Spins are opposed in all of the Mn–Mn pairs at 3.12 Å and in none at 4.40 Å. The spins form alternating (001) layers, 1.8 to 5.6 Å apart. The moments within atomic spheres, whose radii are about 0.4 of each atom's shortest bond and so grow with it, are Mn ±4.40 μB.", "This is the lowest state found from 13 collinear starts. On the structure relaxed from parallel spins, rougher runs with fewer k-points give the states these energies in meV per Mn, by the share of Mn–Mn pairs that are opposed: this order (all at 3.20 Å and all at 6.06 Å), −129; all at 3.20 Å and none at 6.06 Å, −123; 2/3 at 3.20 Å and 1/3 at 6.06 Å, −109; 2/3 at 3.20 Å and 2/3 at 6.06 Å, −107; parallel, 0. With each relaxed and with the full k-points, this state lies 141 meV per Mn below parallel spins. The list leaves out further states, from −72 up. In the list, the state at 0 is a metal.", "Occupations of the d shells' natural orbitals, out of 1 for each spin, with U = 3.9 eV on Mn: Mn, majority 0.99 × 5 and minority 0.09, 0.08 × 2, 0.04 × 2.", "Band gap (PBE+U): 0.89 eV, indirect, from Γ to M. The least direct gap is 1.03 eV, at Γ."], "on_the_method": {"caveats": ["Formation energy: not given, since in PBE+U it is measured from an energy of Mn fitted to oxides and halides, which may not hold here. In our tests in r²SCAN+U such fitted energies put FeS₂, MoS₂, VN, WC and NiAl 0.3 to 0.6 eV per atom above their measured enthalpies."]}}, "run_times": {"this_calculation": ["The learned potential PET-OMat, first guess at the structure, which DFT may not use (5 atoms): 8 s on 4 vCPUs (Intel Xeon).", "PBE+U single point, 19 runs (spin-polarised): from 4 s (5 atoms, 144 k-points) to 11 s (5 atoms, 847 k-points) on 4 vCPUs (AMD EPYC), summing to 2.3 min.", "PBE+U single point, 2 runs (10 atoms, spin-polarised, light settings): 7 s (250 k-points) and 10 s (288 k-points) on 16 vCPUs.", "PBE+U search for the lowest filling of the orbitals (5 atoms, 36 k-points, spin-polarised, light settings): 6 s on 4 vCPUs (AMD EPYC).", "PBE+U relaxation, 3 runs (5 atoms, spin-polarised): from 8 s (375 k-points, 2 steps) to 13 s (405 k-points, 6 steps) on 4 vCPUs (AMD EPYC), summing to 32 s.", "PBE+U single point with band energies, 3 runs (5 atoms, 375 k-points, spin-polarised): from 8 s (bands at 19 k-points) to 18 s (bands at 139 k-points) on 4 vCPUs (AMD EPYC), summing to 34 s.", "Together these used 19 vCPU-minutes."]}}